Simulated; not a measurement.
{"conductor": "Rh (fcc)", "fault": "extrinsic stacking fault on (1 1 1), with the vector 1/6[1 1 -2] on each of two planes", "series": ["Planar faults in Rh (fcc)", "The extrinsic stacking fault on (1 1 1), with the vector 1/6[1 1 -2] on each of two planes, in fcc conductors"], "method_of_the_energies": "Plane-wave PAW DFT in our DFT code, at 0 K, without vibrations or spin–orbit coupling. The periodic cell has 20 atoms, and two faults about 22 Å apart, which an inversion makes alike. r²SCAN relaxed its atoms (to 0.015 eV/Å, on a coarser mesh, and without the program's test for saddles) and its third vector. The energies are single points on a mesh of 1,852 k-points in the whole zone, in 2 layers along the normal, with a Gaussian smearing of 0.15 eV extrapolated to none, and with the search for lower electronic states on. Those in PBEsol and RPBE are on r²SCAN's structures, scaled evenly to each method's own bulk volume. The plane waves fade out smoothly around 450 eV in r²SCAN, 450 eV in PBEsol and 450 eV in RPBE. The fault's energy is the excess over the perfect crystal, on the same k-points in the plane, so that much of their error cancels.", "method_of_the_resistance": "Landauer transmission at zero bias between two semi-infinite perfect crystals, from plane-wave PAW DFT in our DFT code, in r²SCAN, PBEsol and LAK (the meta-GGA of Lebeda, Aschebrock and Kümmel), all on one structure. The junction's potential comes from a slab of 25 atoms, with about 15 Å or more of each crystal, k-points that span 38 Å or more, a Gaussian smearing of 0.1 eV and no search for lower electronic states. The program then solved that slab again with Fermi–Dirac occupations at 300 K, on k-points that it chose for an error of 2% in the resistance (900 inequivalent ones in r²SCAN, where the table of runs counts the first run's). Each crystal's potential comes from a bulk run of its own. The plane waves fade out smoothly around 450 eV in r²SCAN, 360 eV in PBEsol and 570 eV in LAK. The conductance per area, G, is averaged over the electrons' energies at 300 K, with the atoms at rest, and is summed over 3,889 inequivalent k-points in r²SCAN, which the program refined. With G₁ and G₂ the perfect crystals' ballistic conductances, the specific resistance is 1/G − (1/G₁ + 1/G₂)/2, a formula that takes the arriving electrons' directions to be randomised. 1 fΩ m² is 10⁻¹⁵ Ω m². The junction is one fault of the periodic cell, cut midway to the next on each side, and not relaxed again.", "structure_found_by": "The crystal above each of two neighbouring planes was moved by the vector. r²SCAN relaxed that from a shaken start, in its smallest repeat. So it's the sharp fault, with no search for a wider or rebuilt one.", "tests": "For four faults in Cu, Ru and NiAl, a cell about 1.5 times as long, on finer meshes, changed the energy by under 1% and the resistance by under 3%. On 15 ordered grain boundaries in 11 conductors, 25 Å of each crystal in the slab changed the resistance by at most 0.5%. As a second code, SIESTA with TBtrans repeated 21 of our smaller general boundaries and faults in PBEsol, on the same structures and by the same formula. Of those, 9 had guests, and all were drawn at random. Our DFT code's whole resistance differed from SIESTA's by a median 0.9%, and by at most 19%.", "lab_check": "This method missed its lab check. Aluminium's coherent twin resisted 9 times as much as in its one measurement, in each of two programs. Stacking faults in Al and Au differed from uncertain measurements by a factor of 1.5 on average. These energies haven't been compared with measurements.", "geometry": {"r²SCAN_lattice_constants_A": [3.801, 3.801, 3.801], "further_slide_as_it_relaxed_A": 0.0}, "energy_J_m2": {"r²SCAN": 0.237, "PBEsol": 0.214, "RPBE": 0.186}, "resistance": {"r²SCAN": {"specific_resistance_fOhm_m2": 0.0678, "conductance_per_fOhm_m2": 1.924, "perfect_crystal's_ballistic_conductance_per_fOhm_m2": 2.21, "percent_of_channels_reflected": 13.0, "program's_estimate_of_the_k_sum's_error_in_the_conductance_percent": 0.5}, "PBEsol": {"specific_resistance_fOhm_m2": 0.071, "conductance_per_fOhm_m2": 1.903, "perfect_crystal's_ballistic_conductance_per_fOhm_m2": 2.2, "percent_of_channels_reflected": 13.5, "program's_estimate_of_the_k_sum's_error_in_the_conductance_percent": 0.6}, "LAK": {"specific_resistance_fOhm_m2": 0.0658, "conductance_per_fOhm_m2": 1.949, "perfect_crystal's_ballistic_conductance_per_fOhm_m2": 2.24, "percent_of_channels_reflected": 12.8, "program's_estimate_of_the_k_sum's_error_in_the_conductance_percent": 0.5}}, "its_range_across_methods_as_percent_of_their_mean": 7.7, "resistivity_that_one_such_fault_across_a_line_every_10_nm_would_add_uOhm_cm": {"r²SCAN": 0.678, "PBEsol": 0.71, "LAK": 0.658}, "copper_by_the_same_methods": {"of": "the same fault", "specific_resistance_fOhm_m2": {"r²SCAN": 0.0333, "PBEsol": 0.0359, "LAK": 0.0344}, "this_one's_over_that": {"r²SCAN": 2.0, "PBEsol": 2.0, "LAK": 1.9}}, "the_fault": {"about": "In r²SCAN, against the perfect crystal with as many atoms. An atom is disturbed if its dozen or so nearest neighbours lie, as a root mean square, over 0.27 Å from their places on either side.", "repeat's_area_A2": 6.2, "excess_volume_A3_per_A2": 0.01, "disturbed_atoms_per_nm2": 48.0, "thickness_of_their_layer_A": 4.4, "change_in_pairs_within_3.24_A_per_nm2": {"Rh–Rh": 0.0}, "shortest_distances_A": {"Rh–Rh": {"here": 2.68, "in_the_bulk": 2.69}}, "roomiest_hole's_distance_to_its_atoms_A": {"here": 1.9, "in_the_bulk": 1.9}}, "structure": {"repeat_in_the_plane_A": [[2.6874, 0.0, 0.0], [1.3437, 2.3274, 0.0]], "lower_crystal": {"fills_the_heights_below_A": -1.097, "vectors_A": [[-1.3437, -2.3274, 0.0], [1.3437, -2.3274, 0.0], [0.0, -1.5516, 2.1943]], "atoms_A": [["Rh", 0.0, 0.0, 0.0]]}, "atoms_between_A": [["Rh", 0.0, 0.0, 0.0], ["Rh", 1.343, 0.775, 2.195], ["Rh", 2.687, 1.549, 4.39], ["Rh", 1.342, 2.323, 6.577], ["Rh", 1.343, 0.77, 8.78], ["Rh", 1.344, 2.321, 10.974], ["Rh", 2.687, 1.545, 13.167], ["Rh", 1.344, 2.322, 15.371], ["Rh", 1.342, 0.772, 17.559], ["Rh", 2.686, 1.549, 19.754], ["Rh", -0.002, -0.001, 21.949]], "upper_crystal": {"fills_the_heights_above_A": 23.046, "vectors_A": [[-1.3437, -2.3274, 0.0], [1.3437, -2.3274, 0.0], [0.0, -1.5516, 2.1943]], "atoms_A": [["Rh", -0.002, -0.001, 21.949]]}}, "run_times": ["r²SCAN relaxation of the bulk, in our DFT code (1 atoms): 8 s on 16 vCPUs (AMD EPYC).", "r²SCAN relaxation of the faulted cell, in our DFT code (20 atoms): 9 s on one H100.", "r²SCAN single points of the grains' perfect crystals, in our DFT code, 2 runs (1 atoms): 6 to 18 s each on one H200.", "r²SCAN single point of the bicrystal, in our DFT code (20 atoms): 28 s on one H200.", "PBEsol relaxation of the bulk, in our DFT code (1 atoms): 6 s on 16 vCPUs (AMD EPYC).", "PBEsol single point of the bicrystal, in our DFT code (20 atoms): 22 s on one H200.", "PBEsol single points of the grains' perfect crystals, in our DFT code (1 atoms): 13 s on one H200.", "RPBE relaxation of the bulk, in our DFT code (1 atoms): 6 s on 16 vCPUs (AMD EPYC).", "RPBE single point of the bicrystal, in our DFT code (20 atoms): 23 s on one H200.", "RPBE single points of the grains' perfect crystals, in our DFT code (1 atoms): 14 s on one H200.", "r²SCAN transmission in our DFT code (25 atoms): 75 s on one H200.", "PBEsol transmission in our DFT code (25 atoms): 57 s on one H200.", "LAK transmission in our DFT code (25 atoms): 122 s on one H100."]}